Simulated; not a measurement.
{"property": "segregation of a dopant, solute or vacancy to a planar fault", "host": "Ru", "host_structure": "fcc", "fault": "intrinsic stacking fault on (1 1 1)", "guest": "Sc on a site of Ru", "series": ["Guests on sites of Ru at the intrinsic stacking fault on (1 1 1) in fcc Ru"], "definition": "A segregation energy is that of the cell with the guest at a site, less that with it at the reference, 12.0 Å from the fault's middle. A negative one means that the fault binds the guest.", "method": "r²SCAN in VASP 6.6.1, with plane waves and PAW, in a fixed periodic cell of 132 sites, in which the faults lie 24 Å apart and the guest 9.3 Å from its images. The learned potential PET-MAD, which knows no charge, relaxed 15 starts, with the guest or its neighbours pushed off each site. r²SCAN relaxed every atom, from each ideal site, with no shake to break a start's symmetry. It took the PAW files Ru and Sc_sv, and our own optimiser moved the atoms. Any Bader charges are critic2's, on VASP's grid, and any moments are within the PAW spheres. The plane waves had a cutoff of 350 eV, with Gaussian smearing of 0.2 eV, and energies are taken to zero width. It was relaxed on 4×4×1 k-points, and its energy is on 7×7×2. Each final structure was run with and without spin, on the coarser mesh, and the lower state kept. PBEsol and RPBE repeated the main sites as single points on r²SCAN's structures, at 350 and 350 eV. The structures were scaled by 0.993 for PBEsol and 1.009 for RPBE, which brings the pure host to that functional's own volume. There is no spin–orbit coupling, and no vibration or temperature. Neighbours are listed out to 3.27 Å, or to 1.22 times the nearest one's distance if that is more. The clean fault's and the perfect crystal's values are from smaller cells, with their own meshes and cutoffs.", "known_errors": "No segregation energy has been checked directly. The changes that they imply in an intrinsic fault's energy missed their check against four measured alloys of Cu and Ag, with 5 to 10% of solute: all fell, as measured, but the median error was 75% (8 mJ/m²), and the three of Cu fell too far. Wider or longer cells, or denser k-meshes, moved the energies of ten substitutional solutes in nonmagnetic elemental metals by 0.005 eV (5%) on average, and at most by 0.02. Larger cells weren't tried in compounds. A search with three times the starts and no symmetry changed one of 13 cases drawn at random, none of them an interstitial, by over 0.01 eV. That was Ni in TiN, by 0.06, which can leave its site in several directions. A metal's expansion is an estimate, corrected by the finer mesh's stress and a guessed stiffness, and can differ by 0.05 Å from its relaxed structure's. Any checks and tests that are quoted were made in another program, our DFT code, on like cells. On six nonmagnetic solutes in metals, the two programs' segregation energies differed on average by 0.005 eV (6%) in r²SCAN, and 0.006 (9%) in PBEsol and RPBE.", "segregation_energy_on_the_site_nearest_the_fault's_middle_eV": {"r2SCAN": 0.455, "PBEsol": 0.415, "RPBE": 0.435}, "agreement": "The methods agree on the sign. They span 0.04, or 9% of their mean size.", "lowest_site_near_the_fault": {"height_ang": -5.43, "segregation_energy_eV": {"r2SCAN": -0.113, "PBEsol": -0.114, "RPBE": -0.104}}, "sites": [{"height_ang": -1.05, "segregation_energy_eV": {"r2SCAN": 0.455, "PBEsol": 0.415, "RPBE": 0.435}, "r2SCAN": {"without_the_guest": {"stacking": "hexagonal", "neighbours_ang": "3 Ru at 2.614, 3 Ru at 2.658, 6 Ru at 2.677"}, "neighbours_ang": "9 Ru at 2.714, 3 Ru at 2.721", "move_off_the_site_ang": 0.06, "bader_charge_e": 1.4, "segregation_on_the_coarser_mesh_eV": 0.445}}, {"height_ang": -3.22, "segregation_energy_eV": {"r2SCAN": 0.075, "PBEsol": 0.053, "RPBE": 0.07}, "r2SCAN": {"without_the_guest": {"stacking": "cubic", "neighbours_ang": "3 Ru at 2.658, 6 Ru at 2.677, 3 Ru at 2.696"}, "neighbours_ang": "3 Ru at 2.738, 6 Ru at 2.752, 3 Ru at 2.766", "move_off_the_site_ang": 0.08, "bader_charge_e": 1.5, "segregation_on_the_coarser_mesh_eV": 0.107}}, {"height_ang": -5.43, "segregation_energy_eV": {"r2SCAN": -0.113, "PBEsol": -0.114, "RPBE": -0.104}, "r2SCAN": {"without_the_guest": {"stacking": "cubic", "neighbours_ang": "3 Ru at 2.666, 6 Ru at 2.677, 3 Ru at 2.696"}, "neighbours_ang": "6 Ru at 2.754, 3 Ru at 2.768, 3 Ru at 2.785", "move_off_the_site_ang": 0.01, "bader_charge_e": 1.5, "segregation_on_the_coarser_mesh_eV": -0.1}}, {"height_ang": -9.79, "segregation_energy_eV": {"r2SCAN": -0.021}, "r2SCAN": {"without_the_guest": {"stacking": "cubic", "neighbours_ang": "9 Ru at 2.676, 3 Ru at 2.682"}, "neighbours_ang": "6 Ru at 2.756, 6 Ru at 2.775", "move_off_the_site_ang": 0.0, "bader_charge_e": 1.5, "segregation_on_the_coarser_mesh_eV": -0.013}}, {"height_ang": -11.97, "role": "the reference", "stands_at_eV": 0.0, "r2SCAN": {"without_the_guest": {"stacking": "cubic", "neighbours_ang": "12 Ru at 2.676"}, "neighbours_ang": "6 Ru at 2.753, 6 Ru at 2.774", "move_off_the_site_ang": 0.0, "bader_charge_e": 1.5}}], "change_in_the_fault's_energy_for_each_percent_of_those_sites_mJ_per_m2": {"about": "It's an estimate for dilute guests spread at random, with no segregation. One part sums the energies on the 6 atomic planes of Ru nearest the fault, and is uncertain by about 3.3, from the reference alone. The other is from the fault's own stress, as each per cent changes the lattice by +0.156%, taken as alike along all axes.", "r2SCAN": 10.5, "its_parts": {"from_the_sites": 21.6, "from_the_lattice": -11.0}}, "relaxation_volume_at_the_reference_from_the_cell's_pressure_r2SCAN_ang3": 6.3, "clean_fault_r2SCAN": {"energy_mJ_per_m2": -605, "expansion_along_the_normal_ang": -0.1, "volume_for_each_site_ang3": 13.51}, "perfect_crystal_r2SCAN": {"space_group": "Fm-3m (225)", "unstrained_cell_to_which_the_indices_refer": {"a_ang": 3.786, "b_ang": 3.786, "c_ang": 3.786, "alpha": 90.0, "beta": 90.0, "gamma": 90.0}, "bulk_modulus_at_fixed_shape_and_sites_GPa": 333}, "structures_r2SCAN": {"about": "The atoms are those nearest the guest, in Å from it, with z along the fault's normal.", "cell_ang": [[8.031, -4.637, 0.0], [0.0, 9.273, 0.0], [0.0, 0.0, 23.945]], "at_a_height_of_-1.05_ang": ["Sc 0.000 0.000 0.000", "Ru 1.352 2.351 0.065", "Ru 2.712 -0.004 0.065", "Ru -1.360 -2.346 0.065", "Ru 1.360 -2.346 0.065", "Ru -2.712 -0.004 0.065", "Ru -1.352 2.351 0.065", "Ru 1.353 0.781 2.222", "Ru 0.000 -1.562 2.222", "Ru -1.353 0.781 2.222", "Ru 1.399 0.808 -2.190", "Ru 0.000 -1.615 -2.190", "Ru -1.399 0.808 -2.190", "Ru -2.659 -1.535 -2.085", "Ru 2.659 -1.535 -2.085", "Ru 0.000 3.071 -2.085", "Ru -2.667 -1.540 2.171", "Ru 2.667 -1.540 2.171", "Ru 0.000 3.079 2.171", "Ru 0.000 0.000 4.305", "Ru -1.331 -0.769 -4.317", "Ru 0.000 1.537 -4.317", "Ru 1.331 -0.769 -4.317", "Ru 2.687 3.078 -2.105", "Ru 4.009 0.789 -2.105", "Ru -1.322 -3.866 -2.105", "Ru 1.322 -3.866 -2.105", "Ru -4.009 0.789 -2.105", "Ru -2.687 3.078 -2.105", "Ru 4.014 2.317 0.069"], "at_the_reference": ["Sc 0.000 0.000 0.000", "Ru 1.377 2.385 0.000", "Ru 2.753 0.000 0.000", "Ru -1.377 -2.385 0.000", "Ru 1.377 -2.385 0.000", "Ru -2.753 0.000 0.000", "Ru -1.377 2.385 0.000", "Ru 1.387 0.801 -2.264", "Ru -1.387 -0.801 2.264", "Ru 1.387 -0.801 2.264", "Ru 0.000 -1.602 -2.264", "Ru 0.000 1.602 2.264", "Ru -1.387 0.801 -2.264", "Ru 2.645 1.527 2.162", "Ru -2.645 -1.527 -2.162", "Ru 0.000 -3.055 2.162", "Ru 2.645 -1.527 -2.162", "Ru -2.645 1.527 2.162", "Ru 0.000 3.055 -2.162", "Ru -4.003 -0.786 2.193", "Ru 2.682 3.073 -2.193", "Ru -2.682 -3.073 2.193", "Ru 4.003 0.786 -2.193", "Ru -1.320 -3.860 -2.193", "Ru 2.682 -3.073 2.193", "Ru 1.320 -3.860 -2.193", "Ru 4.003 -0.786 2.193", "Ru -4.003 0.786 -2.193", "Ru -1.320 3.860 2.193", "Ru -2.682 3.073 -2.193"]}, "run_times": ["r²SCAN relaxation of the perfect crystal, in VASP (1 atoms): 294 s on 16 vCPUs (AMD EPYC).", "r²SCAN relaxation of a fault, with single points of it and of the perfect crystal, in VASP (11 atoms): 1,839 s on 32 vCPUs (AMD EPYC).", "a search of a guest's sites and forms on the learned potential PET-MAD (132 atoms): 64 s on 16 vCPUs (AMD EPYC).", "r²SCAN runs of the wide cell without a guest, in VASP, 2 runs (132 atoms): 3,836 to 8,462 s each on 32 vCPUs (AMD EPYC).", "r²SCAN relaxation and single point of a guest at one site, in VASP, 5 runs (132 atoms): 6,516 to 8,265 s each on 32 vCPUs (AMD EPYC).", "PBEsol search for the perfect crystal's volume, in VASP (1 atoms): 49 s on 16 vCPUs (AMD EPYC).", "PBEsol single points on r²SCAN's structures, in VASP, 4 runs (132 atoms): 2,517 to 3,364 s each on 32 vCPUs (AMD EPYC, Intel Xeon).", "RPBE search for the perfect crystal's volume, in VASP (1 atoms): 65 s on 16 vCPUs (AMD EPYC).", "RPBE single points on r²SCAN's structures, in VASP, 4 runs (132 atoms): 3,224 to 5,319 s each on 32 vCPUs (AMD EPYC)."]}